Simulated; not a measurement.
{"formula": "K2BaSiTe4", "space_group": "I-42m", "property": "band gap", "method": {"name": "HSE06, without phonons or spin–orbit coupling, but for the values that name the coupling", "program": "dft", "known_error": "In our tests on 150 semiconductors to which it gave 1 to 4 eV, HSE06 missed the measured gap by 0.3 eV on average, and was up to about 1 eV too narrow in ionic ones."}, "notes": ["The change that spin–orbit coupling makes to the gap is from HSE06 made self-consistent with it.", "In our tests on 16 gaps under 4 eV, HSE06 with the coupling was 0.2 eV narrower than measured on average, and it can be 1 eV narrower in an ionic crystal.", "Coordinates of k are in the reciprocal axes of the conventional cell."], "values": {"band_gap_eV": 1.81, "gap_type": "direct", "valence_top_at": "zone-boundary point k = (1, 0, 0)", "conduction_bottom_at": "zone-boundary point k = (1, 0, 0)", "least_direct_gap_eV": 1.81, "band_gap_with_spin_orbit_eV": 1.75, "least_direct_gap_with_spin_orbit_eV": 1.75}, "structure": {"cell": {"a": 8.327, "c": 8.263}, "sites": [["K", "4c", 0, 0.5, 0], ["Ba", "2a", 0, 0, 0], ["Si", "2b", 0, 0, 0.5], ["Te", "8i", 0.1782, 0.1782, 0.3237]], "relaxed_in": "r²SCAN+rVV10", "starting_structure": "a calculated one, made by putting other elements into a structure from the Materials Project or the Crystallography Open Database and relaxing it with the learned potential PET-OMat"}, "ground_state": {"method": "r²SCAN+rVV10", "program": "dft", "energy_above_hull_meV_per_atom": 23, "band_gap_eV": 1.38, "band_gap_with_spin_orbit_eV": 1.34, "magnetic_order": "none"}, "run_times": {"this_property": ["HSE06 single point with band energies (8 atoms, 4×4×4 k-mesh, bands at 1 k-point): 27 s on 16 vCPUs (AMD EPYC).", "HSE06 single point (8 atoms, 16 k-points): 6 s on 16 vCPUs (AMD EPYC).", "HSE06+SOC single point (8 atoms, 16 k-points): 41 s on 16 vCPUs (AMD EPYC).", "Together these used 20 vCPU-minutes."]}}